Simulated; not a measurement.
{"formula": "Ba3Sr2In2", "space_group": "R-3m", "property": "magnetic ground state among collinear orders", "method": {"name": "r²SCAN", "program": "dft", "known_error": "On metals with no moment on V to Ni or in an f shell in our tests, it told rightly whether a magnet has a net moment or is an antiferromagnet in 4 of 7, gave moments to 7 of 18 that have no magnetic order, and made weak magnets' moments several times too large. Its competing phases and elements may have used one too. Put on one zero, their energies agreed within 0.13 meV per atom in nine of ten, but about one magnetic run in fifty ended in another state."}, "notes": ["The moments are spins alone, and a site's is that within a sphere whose radius is about 0.4 of its atom's shortest bond.", "A label such as Ba1 counts that element's sites, in the structure's order.", "The polarisation is averaged over about 0.1 eV.", "r²SCAN can give a metal moments that are too large, or that the real one lacks, and can choose the wrong order."], "caution": "Some of these results are doubtful; see the notes after them.", "values": {"magnetic_order": "ferromagnetic", "kind_of_order_is_decided_in_this_method": true, "net_moment_μB_per_formula_unit": 0.19, "magnetisation_T": 0.007, "site_moments_μB": {"Ba1": 0.03, "Ba2": 0.03, "In": -0.07}, "spin_polarisation_at_fermi_level_percent": 51, "list_of_orders": [{"order": "weak moments", "energy_meV_per_magnetic_atom": 0}, {"order": "no moments", "energy_meV_per_magnetic_atom": 25}]}, "structure": {"cell": {"a": 5.956, "c": 29.505}, "sites": [["Ba", "3a", 0, 0, 0], ["Ba", "6c", 0, 0, 0.1365], ["Sr", "6c", 0, 0, 0.3913], ["In", "6c", 0, 0, 0.2615]], "relaxed_in": "r²SCAN", "starting_structure": "a calculated one from the Alexandria database"}, "ground_state": {"method": "r²SCAN", "program": "dft", "energy_above_hull_meV_per_atom": 28}, "notes_on_the_results": {"notes": ["By their coarse meshes of k-points, the list's energies can be several meV off.", "This is the lowest state found from seven collinear starts. The list's distances and energies, per In, are from rougher runs with fewer k-points, on the structure relaxed from parallel spins. With the two compared states relaxed and with the full k-points, the best other state lies 16.7 meV per In higher."]}}